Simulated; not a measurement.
{"formula": "Ca2Ag4Ga3Sn", "space_group": "P-4m2", "property": "relaxed structure and formation energy", "method": {"name": "r²SCAN", "program": "dft", "known_error": "On alloys and other crystals with few anions or none in our tests, it missed measured formation enthalpies by 0.05 eV per atom and volumes by 1.5% on average. Its competing phases and elements may have used any of our builds. Put on one zero, their energies agreed within 0.13 meV per atom in nine of ten, but about one magnetic run in fifty ended in another state."}, "notes": ["A learned potential took the relaxation's first steps, and DFT finished it. No distortion of lower symmetry was looked for, except any that an order of spins or orbitals brings, so the crystal may be unstable against one.", "The values with spin–orbit coupling rest on a further run, with no atom moved. All the others leave it out.", "The hull is built from a list of measured and predicted phases of these elements, in the same method. Most of those were relaxed by a learned potential and then loosely by DFT, which in a few left the potential's cell as it was.", "In our tests the cohesive energies of 22 transition metals missed by 0.4 eV per atom on average, and a compound carries its elements' errors in proportion.", "The states at the Fermi level are averaged over about 0.1 eV.", "A label such as Ag1 counts that element's sites, in the structure's order.", "The formation energy is relative to fcc Ca, fcc Ag, α-Ga and grey Sn.", "Our list of phases has no other structure of this formula, so none was compared.", "r²SCAN puts grey tin, the reference for Sn, about 0.1 eV per atom too far below white tin, the metal (against the real difference in Mehl et al., arXiv:2010.07168). So a metal's formation energy can be about 0.1 eV too high for each Sn atom, as our fit to measured intermetallics also finds, with a wide scatter. That changes its energy above the hull only where elemental Sn is a competing phase."], "values": {"formation_energy_eV_per_atom": -0.275, "energy_above_hull_meV_per_atom": 98, "cohesive_energy_eV_per_atom": 3.02, "band_gap_eV": 0.0, "states_at_fermi_level_per_eV_per_atom": 0.43, "unenhanced_sommerfeld_coefficient_mJ_per_K2_per_mol_of_atoms": 1.01, "density_g_per_cm3": 6.48, "volume_Å3_per_atom": 21.52, "magnetic_order": "none", "formation_energy_with_spin_orbit_eV_per_atom": -0.277, "band_gap_with_spin_orbit_eV": 0.0, "states_at_fermi_level_with_spin_orbit_per_eV_per_atom": 0.43, "dimensions_of_bonding": 3, "is_polar": false, "nearest_neighbours_Å": {"Ag–Ga": 2.51, "Ag–Sn": 2.75, "Ca–Ag": 3.35}, "neighbours": {"Ca": "8 Ag (4 at 3.35 and 4 at 3.45 Å), 6 Ga (4 at 3.38 and 2 at 3.62 Å) and 2 Sn at 3.62 Å", "Ag1 and Ag2": "4 Ga at 2.59 Å, 4 Ag at 3.13 Å and 4 Ca at 3.45 Å [distorted cuboctahedron]", "Ag3": "3 Ga (1 at 2.51 and 2 at 2.75 Å), 2 Sn at 2.75 Å and 4 Ca at 3.35 Å", "Ga1": "4 Ag at 2.75 Å, 4 Sn at 3.13 Å and 4 Ca at 3.62 Å [distorted cuboctahedron]", "Ga2": "5 Ag (1 at 2.51 and 4 at 2.59 Å) and 4 Ca at 3.38 Å", "Sn": "4 Ag at 2.75 Å, 4 Ga at 3.13 Å and 4 Ca at 3.62 Å [distorted cuboctahedron]"}, "lowest_mixture_of_other_formulas": [{"formula": "Ca3Ag3Ga8", "space_group": "Immm", "share_of_atoms": 0.525, "formation_energy_eV_per_atom": -0.429, "structure_is_from": "OQMD"}, {"formula": "CaAgSn", "space_group": "P-6m2", "share_of_atoms": 0.263, "formation_energy_eV_per_atom": -0.564, "structure_is_by_analogy": true}, {"formula": "Ag", "share_of_atoms": 0.2}, {"formula": "Sn", "share_of_atoms": 0.013}], "energy_above_that_mixture_meV_per_atom": 98}, "structure": {"cell": {"a": 4.42, "c": 11.019}, "sites": [["Ca", "2g", 0, 0.5, 0.2402], ["Ag", "1a", 0, 0, 0], ["Ag", "1b", 0.5, 0.5, 0], ["Ag", "2g", 0, 0.5, 0.6492], ["Ga", "1c", 0.5, 0.5, 0.5], ["Ga", "2g", 0, 0.5, 0.877], ["Sn", "1d", 0, 0, 0.5]], "relaxed_in": "r²SCAN", "before_relaxation": {"source": "a calculated one from the Alexandria database", "space_group": "P-4m2", "cell": {"a": 4.329, "c": 11.727}, "sites": [["Ca", "2g", 0, 0.5, 0.2387], ["Ag", "1a", 0, 0, 0], ["Ag", "1b", 0.5, 0.5, 0], ["Ag", "2g", 0, 0.5, 0.6522], ["Ga", "1c", 0.5, 0.5, 0.5], ["Ga", "2g", 0, 0.5, 0.8688], ["Sn", "1d", 0, 0, 0.5]]}}, "notes_on_the_results": {"notes": ["No lower state came from starting with parallel spins."]}, "run_times": {"relaxation_and_ground_state": ["The learned potential PET-MAD, first guess at the structure, which DFT may not use (10 atoms): 12 s on 4 vCPUs (AMD EPYC).", "r²SCAN single point, 5 runs (10 atoms): from 11 s (144 k-points, light settings) to 24 s (384 k-points) on 4 vCPUs (AMD EPYC), summing to 98 s.", "r²SCAN relaxation, 2 runs (10 atoms): 14 s (196 k-points, 7 steps) and 28 s (384 k-points, 10 steps) on 16 vCPUs (AMD EPYC).", "r²SCAN single point with band energies (10 atoms, 200 k-points, bands at 121 k-points): 15 s on 16 vCPUs (AMD EPYC).", "r²SCAN single point with density of states (10 atoms, 147 k-points, 1,176-point k-mesh for the density of states): 19 s on 16 vCPUs (AMD EPYC).", "r²SCAN+SOC single point with density of states (10 atoms, 147 k-points, 1,176-point k-mesh for the density of states): 46 s on 16 vCPUs (AMD EPYC).", "Together these used 40 vCPU-minutes."]}}